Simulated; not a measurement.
{"formula": "KTlGeF6", "space_group": "P312", "property": "orbital make-up of the electronic states", "method": {"name": "r²SCAN, with Löwdin's projections of the states", "program": "our DFT code", "known_error": "In our tests on 61 crystals, our DFT code and VASP agreed within 0.05 eV on a centre and 1 point on a share nine times in ten, but another choice of orbitals often changes a share by 10 to 60% of itself, and typically moves a centre by 0.1 eV, or by 0.3 for an early metal's d and 0.7 for a metal's p."}, "notes": ["Our DFT code projects the states on free atoms' orbitals, made orthogonal by Löwdin's method, and our own script averages over energy, so counts and shares are approximate.", "A shell's centre is the mean energy of the middle 80% of its filled states, over all its element's atoms, and its marks are the means around their 10% and 90% points. Its count includes its share of the bonds, so a formally empty shell has one too.", "What a shell has below the lowest energy that is counted, as in the 2s bands of N, O and F, is left out, so its count can be short.", "Energies are from the valence-band top, and states are counted down to −12 eV, or −17 for K 3p, Tl 6s and Ge 4s. A shell may have gaps between its marks, so its centre is a mean and needn't be a level. Weight in a distant band can pull a mark far out, and the centre too.", "The shares of the highest filled and the lowest empty state are means over any states that are degenerate with them. Those within 0.3 eV can differ, since a flatter band nearby can outweigh that state.", "The rest of the states lies in shells that aren't named, such as most elements' outer s, or in no orbital, as between the atoms. Most metals' empty p shells aren't projected on, so their neighbours' counts and shares take in part of that weight.", "These states are calculated without spin–orbit coupling, which would split Tl 6p.", "The remaining notes are on the crystal's structure and ground state.", "Without spin–orbit coupling, the gap in r²SCAN of a halide of Tl or Pb is typically about 10% too narrow.", "With spin–orbit coupling a gap in r²SCAN is usually too narrow, so it needn't be nearer the real one than the gap without."], "structure": {"cell": {"a": 6.143, "c": 5.142}, "sites": [["K", "1a", 0, 0, 0], ["Tl", "1d", "1/3", "2/3", 0.5], ["Ge", "1e", "2/3", "1/3", 0], ["F", "6l", 0.4254, 0.091, 0.7992]], "relaxed_in": "r²SCAN", "starting_structure": "a calculated one from the Alexandria database"}, "values": {"filled_shells": {"K 3p": {"electrons_per_atom": 6.0, "centre_eV": -10.11, "lower_mark_eV": -10.2, "upper_mark_eV": -10.1}, "Tl 6s": {"electrons_per_atom": 1.9, "centre_eV": -1.26, "lower_mark_eV": -3.7, "upper_mark_eV": -0.1}, "Tl 6p": {"electrons_per_atom": 0.3, "centre_eV": -2.7, "lower_mark_eV": -5.1, "upper_mark_eV": -1.8}, "Ge 4s": {"electrons_per_atom": 0.5, "centre_eV": -7.09, "lower_mark_eV": -7.3, "upper_mark_eV": -7.0}, "Ge 4p": {"electrons_per_atom": 0.7, "centre_eV": -4.35, "lower_mark_eV": -4.6, "upper_mark_eV": -3.2}, "F 2p": {"electrons_per_atom": 5.6, "centre_eV": -2.31, "lower_mark_eV": -4.7, "upper_mark_eV": -1.2}}, "shares_within_0.3_eV_of_the_valence_band_top_percent": {"Tl 6s": 56, "F 2p": 41, "Ge 4p": 1, "the rest": 2}, "shares_within_0.3_eV_of_the_conduction_band_bottom_percent": {"Tl 6p": 66, "F 2p": 7, "Ge 4s": 7, "the rest": 19}, "shares_of_the_highest_filled_state_percent": {"Tl 6s": 56, "F 2p": 42, "the rest": 1}, "shares_of_the_lowest_empty_state_percent": {"Tl 6p": 66, "F 2p": 7, "Ge 4s": 6, "the rest": 21}}, "ground_state": {"method": "r²SCAN", "program": "our DFT code", "energy_above_hull_meV_per_atom": 57, "magnetic_order": "none"}, "notes_on_the_results": {"notes": ["The highest energy at which K 3p holds most of the states is −10.05 eV, and the next band begins 1.70 eV above that."]}, "run_times": {"this_property": ["Our DFT code, r²SCAN single point with density of states (9 atoms, 5×5×5 k-mesh, 11×11×11 k-mesh for the density of states): 21 s on 16 vCPUs (Intel Xeon)."]}}